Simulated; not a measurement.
{"formula": "GaMo4S8", "space_group": "F-43m", "property": "a calculation that gave no result", "of": "the paramagnet's gap, local moment and mass enhancement, from its frontier d bands alone", "method": {"name": "DMFT on the frontier bands, starting from the crystal as relaxed in r²SCAN", "program": "Quantum ESPRESSO 7.5", "settings": {"bands": "r2scan", "kelvin": 600}, "in_general": "Dynamical mean-field theory, by quantum Monte Carlo without magnetic order, on only the r²SCAN d bands at the Fermi level, which must stand apart. U and J come from the constrained RPA, raised by 15% (PBEsol's by 30%) where only some d orbitals count. Only density–density terms are kept. Correlations between atoms, spin–orbit coupling and other bands, which may narrow a gap, are left out. Quantum ESPRESSO gives the bands, our DFT code U and J, w2dynamics the impurity's solution, and TRIQS the lattice sums. Our own scripts choose the bands, run the loop, fit the self-energy, and derive gaps, masses and γ."}, "notes": ["Its times may leave out other runs that it had begun."], "structure": {"cell": {"a": 9.79}, "sites": [["Ga", "4a", 0, 0, 0], ["Mo", "16e", 0.3984, 0.3984, 0.3984], ["S", "16e", 0.135, 0.135, 0.135], ["S", "16e", 0.6331, 0.6331, 0.6331]], "relaxed_in": "r²SCAN", "starting_structure": "a measured one from the Crystallography Open Database"}, "notes_on_the_results": {"notes": ["In r²SCAN without spin, each d shell that this method considers has few states near the Fermi level on one side of it, so none counts as open."]}, "run_times": {"this_calculation": ["Quantum ESPRESSO, r²SCAN ground state and orbital-projected bands (13 atoms): 5.0 min on 16 vCPUs (Intel Xeon)."]}}